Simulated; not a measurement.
{"material": "amorphous Zn₀.₉Y₀.₁O₁.₀₅ on 4H-SiC", "family": "amorphous insulators on GaN and silicon carbide", "design": {"channel": "4H-SiC", "host": "Zn", "guest": "Y", "share": 0.1, "nitrogen": 0}, "what": "one periodic stack of amorphous Zn₀.₉Y₀.₁O₁.₀₅ and 4H-SiC(0001), with two interfaces", "formula": "Y6Zn55C120H24O76Si120", "method": "Quenched from the melt with the learned potential PET-MAD, and partly relaxed in r²SCAN with the channel's inner planes held. The barriers use this stack's line-up, HSE06 edges for the channel, and dielectric-dependent PBE0 edges for the vibrating glass. The channel is two mirrored halves, whose backs are capped with hydrogen and face each other across a gap.", "check_against_measurements": {"summary": "Barriers for holes were compared with 18 photoemission values from three groups, mostly of simple oxides on GaN. A change of insulator within one group's values was 0.63 eV off, against 1.03 eV for predicting no change, but among the metal oxides alone it was hardly better than predicting no change. Barriers for electrons failed the same check (1.6 eV off, no better than no change), and oxynitrides, the interface's own dipole and the other properties are unchecked.", "properties": {"barrier for holes": {"bar": "missed, with an error in a change of 0.63 eV, where 0.5 was allowed and predicting no change gives 1.03", "least_change_taken_as_resolved": "0.65 eV"}}, "failed": {"barrier for electrons": "an error in a change of 1.63 eV, against a bar of 0.50 and 1.60 for predicting no change"}}, "known_limit": "Against 12 measured cases on GaN and SiC, ten of this method's conduction edges were within about 0.8 eV, as often high as low. MgO's was about 3 eV too low, and that of an oxide of Al and Ti 1.5 eV too high. So a change in the barrier for electrons between insulators was no better than predicting none.", "caveats": ["By our own rule, a cell is partly crystallised if its cations' strongest Bragg peak is over half a perfect crystal's. Glassy ones have 0.15 to 0.4 of it, and some lie between.", "The hybrid's gaps of these glasses can miss those of real films by about 2 eV either way. Silica's is 9.9 eV against a measured 8.9 (Afanas'ev and Stesmans, 2000), and MgO's barriers on GaN are 2.3 eV for holes and 0.1 for electrons, against a measured 1.2 and 2.8 (Supardan and colleagues, 2019)."], "quench_ps": 14.1, "partly_crystallised": false, "strongest_bragg_peak_of_the_cations": 0.142, "barriers_ev": {"electrons": -1.518, "holes": 1.593}, "r2scan_gap_at_one_k_point_ev": 1.433, "largest_force_left_ev_angstrom": 0.064, "structure_from_learned_potential": {"lattice_angstrom": [[9.228, 5.328, 0.0], [-9.228, 5.328, 0.0], [0.0, 0.0, 48.642]], "sites_fractional": [["Si", 0.0005, 0.5007, 0.5631], ["Si", 0.1675, 0.8359, 0.5632], ["Si", 0.0059, 0.008, 0.5647], ["Si", 0.1684, 0.3363, 0.5626], ["Si", 0.3346, 0.6708, 0.5634], ["Si", 0.335, 0.1716, 0.564], ["Si", 0.5055, 0.5057, 0.5646], ["Si", 0.6698, 0.8387, 0.5631], ["Si", 0.5021, 0.0034, 0.5637], ["Si", 0.6717, 0.34, 0.564], ["Si", 0.8356, 0.6696, 0.5635], ["Si", 0.8348, 0.1695, 0.5637], ["C", 0.168, 0.6692, 0.5505], ["C", 0.3355, 0.0036, 0.5511], ["C", 0.17, 0.1709, 0.5503], ["C", 0.3369, 0.5044, 0.5511], ["C", 0.5015, 0.8371, 0.5506], ["C", 0.503, 0.3376, 0.5512], ["C", 0.6697, 0.671, 0.5508], ["C", 0.8372, 0.0042, 0.5508], ["C", 0.6678, 0.1699, 0.551], ["C", 0.8357, 0.5041, 0.5502], ["C", 0.0017, 0.8379, 0.5511], ["C", 0.0011, 0.3346, 0.5501], ["Si", 0.1668, 0.667, 0.5117], ["Si", 0.3338, 0.0007, 0.5119], ["Si", 0.1671, 0.1671, 0.5117], ["Si", 0.3341, 0.5008, 0.5119], ["Si", 0.5001, 0.8341, 0.5117], ["Si", 0.5004, 0.3341, 0.5121], ["Si", 0.6671, 0.6672, 0.5118], ["Si", 0.8344, 0.0008, 0.5119], ["Si", 0.6666, 0.1671, 0.5119], ["Si", 0.8335, 0.5006, 0.5116], ["Si", 0.0, 0.8341, 0.512], ["Si", 0.9999, 0.3332, 0.5116], ["C", 0.1667, 0.5, 0.4988], ["C", 0.3333, 0.8333, 0.4988], ["C", 0.1667, 1.0, 0.4988], ["C", 0.3333, 0.3333, 0.4988], ["C", 0.5, 0.6667, 0.4988], ["C", 0.5, 0.1667, 0.4988], ["C", 0.6667, 0.5, 0.4988], ["C", 0.8333, 0.8333, 0.4988], ["C", 0.6667, 1.0, 0.4988], ["C", 0.8333, 0.3333, 0.4988], ["C", 0.0, 0.6667, 0.4988], ["C", 0.0, 0.1667, 0.4988], ["Si", 0.1667, 0.5, 0.4599], ["Si", 0.3333, 0.8333, 0.4599], ["Si", 0.1667, 1.0, 0.4599], ["Si", 0.3333, 0.3333, 0.4599], ["Si", 0.5, 0.6667, 0.4599], ["Si", 0.5, 0.1667, 0.4599], ["Si", 0.6667, 0.5, 0.4599], ["Si", 0.8333, 0.8333, 0.4599], ["Si", 0.6667, 1.0, 0.4599], ["Si", 0.8333, 0.3333, 0.4599], ["Si", 0.0, 0.6667, 0.4599], ["Si", 0.0, 0.1667, 0.4599], ["C", 0.1667, 0.6667, 0.4469], ["C", 0.3333, 0.0, 0.4469], ["C", 0.1667, 0.1667, 0.4469], ["C", 0.3333, 0.5, 0.4469], ["C", 0.5, 0.8333, 0.4469], ["C", 0.5, 0.3333, 0.4469], ["C", 0.6667, 0.6667, 0.4469], ["C", 0.8333, 0.0, 0.4469], ["C", 0.6667, 0.1667, 0.4469], ["C", 0.8333, 0.5, 0.4469], ["C", 0.0, 0.8333, 0.4469], ["C", 0.0, 0.3333, 0.4469], ["Si", 0.1667, 0.6667, 0.4081], ["Si", 0.3333, 0.0, 0.4081], ["Si", 0.1667, 0.1667, 0.4081], ["Si", 0.3333, 0.5, 0.4081], ["Si", 0.5, 0.8333, 0.4081], ["Si", 0.5, 0.3333, 0.4081], ["Si", 0.6667, 0.6667, 0.4081], ["Si", 0.8333, 0.0, 0.4081], ["Si", 0.6667, 0.1667, 0.4081], ["Si", 0.8333, 0.5, 0.4081], ["Si", 0.0, 0.8333, 0.4081], ["Si", 0.0, 0.3333, 0.4081], ["C", 1.0, 0.5, 0.3953], ["C", 0.1667, 0.8333, 0.3953], ["C", 0.0, 0.0, 0.3953], ["C", 0.1667, 0.3333, 0.3953], ["C", 0.3333, 0.6667, 0.3953], ["C", 0.3333, 0.1667, 0.3953], ["C", 0.5, 0.5, 0.3953], ["C", 0.6667, 0.8333, 0.3953], ["C", 0.5, 1.0, 0.3953], ["C", 0.6667, 0.3333, 0.3953], ["C", 0.8333, 0.6667, 0.3953], ["C", 0.8333, 0.1667, 0.3953], ["Si", 1.0, 0.5, 0.3563], ["Si", 0.1667, 0.8333, 0.3563], ["Si", 0.0, 0.0, 0.3563], ["Si", 0.1667, 0.3333, 0.3563], ["Si", 0.3333, 0.6667, 0.3563], ["Si", 0.3333, 0.1667, 0.3563], ["Si", 0.5, 0.5, 0.3563], ["Si", 0.6667, 0.8333, 0.3563], ["Si", 0.5, 1.0, 0.3563], ["Si", 0.6667, 0.3333, 0.3563], ["Si", 0.8333, 0.6667, 0.3563], ["Si", 0.8333, 0.1667, 0.3563], ["C", 0.1667, 0.6667, 0.3434], ["C", 0.3333, 0.0, 0.3434], ["C", 0.1667, 0.1667, 0.3434], ["C", 0.3333, 0.5, 0.3434], ["C", 0.5, 0.8333, 0.3434], ["C", 0.5, 0.3333, 0.3434], ["C", 0.6667, 0.6667, 0.3434], ["C", 0.8333, 0.0, 0.3434], ["C", 0.6667, 0.1667, 0.3434], ["C", 0.8333, 0.5, 0.3434], ["C", 0.0, 0.8333, 0.3434], ["C", 0.0, 0.3333, 0.3434], ["H", 0.1667, 0.6667, 0.3214], ["H", 0.3333, 0.0, 0.3214], ["H", 0.1667, 0.1667, 0.3214], ["H", 0.3333, 0.5, 0.3214], ["H", 0.5, 0.8333, 0.3214], ["H", 0.5, 0.3333, 0.3214], ["H", 0.6667, 0.6667, 0.3214], ["H", 0.8333, 0.0, 0.3214], ["H", 0.6667, 0.1667, 0.3214], ["H", 0.8333, 0.5, 0.3214], ["H", 0.0, 0.8333, 0.3214], ["H", 0.0, 0.3333, 0.3214], ["Si", 0.0055, 0.5036, 0.0001], ["Si", 0.1672, 0.8375, 0.9996], ["Si", 0.0009, 0.0052, 0.9999], ["Si", 0.1709, 0.3358, 0.9986], ["Si", 0.3339, 0.6687, 0.9998], ["Si", 0.3374, 0.1715, 0.9992], ["Si", 0.5031, 0.5032, 0.0015], ["Si", 0.6656, 0.8335, 0.9985], ["Si", 0.4998, 0.0018, 0.9985], ["Si", 0.6718, 0.3367, 0.0003], ["Si", 0.8347, 0.6674, 0.9998], ["Si", 0.8356, 0.1702, 0.0005], ["C", 0.1693, 0.6716, 0.0129], ["C", 0.3348, 0.003, 0.012], ["C", 0.17, 0.1696, 0.0125], ["C", 0.3345, 0.5025, 0.0129], ["C", 0.5008, 0.8359, 0.0122], ["C", 0.5035, 0.3354, 0.0131], ["C", 0.6699, 0.6706, 0.0129], ["C", 0.8322, 0.0006, 0.0126], ["C", 0.6665, 0.1674, 0.0125], ["C", 0.8372, 0.5023, 0.0131], ["C", 0.0007, 0.8365, 0.0125], ["C", 0.0041, 0.336, 0.0126], ["Si", 0.1672, 0.6677, 0.0517], ["Si", 0.3337, 0.0005, 0.0513], ["Si", 0.1674, 0.1673, 0.0514], ["Si", 0.333, 0.5002, 0.0516], ["Si", 0.5003, 0.834, 0.0513], ["Si", 0.5004, 0.3333, 0.0518], ["Si", 0.6675, 0.6679, 0.0517], ["Si", 0.8327, 0.9996, 0.0514], ["Si", 0.6663, 0.1664, 0.0515], ["Si", 0.834, 0.5003, 0.0518], ["Si", 0.0001, 0.8339, 0.0515], ["Si", 0.001, 0.3337, 0.0515], ["C", 0.1667, 0.5, 0.0646], ["C", 0.3333, 0.8333, 0.0646], ["C", 0.1667, 1.0, 0.0646], ["C", 0.3333, 0.3333, 0.0646], ["C", 0.5, 0.6667, 0.0646], ["C", 0.5, 0.1667, 0.0646], ["C", 0.6667, 0.5, 0.0646], ["C", 0.8333, 0.8333, 0.0646], ["C", 0.6667, 1.0, 0.0646], ["C", 0.8333, 0.3333, 0.0646], ["C", 0.0, 0.6667, 0.0646], ["C", 0.0, 0.1667, 0.0646], ["Si", 0.1667, 0.5, 0.1035], ["Si", 0.3333, 0.8333, 0.1035], ["Si", 0.1667, 1.0, 0.1035], ["Si", 0.3333, 0.3333, 0.1035], ["Si", 0.5, 0.6667, 0.1035], ["Si", 0.5, 0.1667, 0.1035], ["Si", 0.6667, 0.5, 0.1035], ["Si", 0.8333, 0.8333, 0.1035], ["Si", 0.6667, 1.0, 0.1035], ["Si", 0.8333, 0.3333, 0.1035], ["Si", 0.0, 0.6667, 0.1035], ["Si", 0.0, 0.1667, 0.1035], ["C", 0.1667, 0.6667, 0.1165], ["C", 0.3333, 0.0, 0.1165], ["C", 0.1667, 0.1667, 0.1165], ["C", 0.3333, 0.5, 0.1165], ["C", 0.5, 0.8333, 0.1165], ["C", 0.5, 0.3333, 0.1165], ["C", 0.6667, 0.6667, 0.1165], ["C", 0.8333, 0.0, 0.1165], ["C", 0.6667, 0.1667, 0.1165], ["C", 0.8333, 0.5, 0.1165], ["C", 0.0, 0.8333, 0.1165], ["C", 0.0, 0.3333, 0.1165], ["Si", 0.1667, 0.6667, 0.1553], ["Si", 0.3333, 0.0, 0.1553], ["Si", 0.1667, 0.1667, 0.1553], ["Si", 0.3333, 0.5, 0.1553], ["Si", 0.5, 0.8333, 0.1553], ["Si", 0.5, 0.3333, 0.1553], ["Si", 0.6667, 0.6667, 0.1553], ["Si", 0.8333, 0.0, 0.1553], ["Si", 0.6667, 0.1667, 0.1553], ["Si", 0.8333, 0.5, 0.1553], ["Si", 0.0, 0.8333, 0.1553], ["Si", 0.0, 0.3333, 0.1553], ["C", 1.0, 0.5, 0.1681], ["C", 0.1667, 0.8333, 0.1681], ["C", 0.0, 0.0, 0.1681], ["C", 0.1667, 0.3333, 0.1681], ["C", 0.3333, 0.6667, 0.1681], ["C", 0.3333, 0.1667, 0.1681], ["C", 0.5, 0.5, 0.1681], ["C", 0.6667, 0.8333, 0.1681], ["C", 0.5, 1.0, 0.1681], ["C", 0.6667, 0.3333, 0.1681], ["C", 0.8333, 0.6667, 0.1681], ["C", 0.8333, 0.1667, 0.1681], ["Si", 1.0, 0.5, 0.2071], ["Si", 0.1667, 0.8333, 0.2071], ["Si", 0.0, 0.0, 0.2071], ["Si", 0.1667, 0.3333, 0.2071], ["Si", 0.3333, 0.6667, 0.2071], ["Si", 0.3333, 0.1667, 0.2071], ["Si", 0.5, 0.5, 0.2071], ["Si", 0.6667, 0.8333, 0.2071], ["Si", 0.5, 1.0, 0.2071], ["Si", 0.6667, 0.3333, 0.2071], ["Si", 0.8333, 0.6667, 0.2071], ["Si", 0.8333, 0.1667, 0.2071], ["C", 0.1667, 0.6667, 0.22], ["C", 0.3333, 0.0, 0.22], ["C", 0.1667, 0.1667, 0.22], ["C", 0.3333, 0.5, 0.22], ["C", 0.5, 0.8333, 0.22], ["C", 0.5, 0.3333, 0.22], ["C", 0.6667, 0.6667, 0.22], ["C", 0.8333, 0.0, 0.22], ["C", 0.6667, 0.1667, 0.22], ["C", 0.8333, 0.5, 0.22], ["C", 0.0, 0.8333, 0.22], ["C", 0.0, 0.3333, 0.22], ["H", 0.1667, 0.6667, 0.242], ["H", 0.3333, 0.0, 0.242], ["H", 0.1667, 0.1667, 0.242], ["H", 0.3333, 0.5, 0.242], ["H", 0.5, 0.8333, 0.242], ["H", 0.5, 0.3333, 0.242], ["H", 0.6667, 0.6667, 0.242], ["H", 0.8333, 0.0, 0.242], ["H", 0.6667, 0.1667, 0.242], ["H", 0.8333, 0.5, 0.242], ["H", 0.0, 0.8333, 0.242], ["H", 0.0, 0.3333, 0.242], ["Zn", 0.2725, 0.2622, 0.9375], ["Zn", 0.8423, 0.2137, 0.7203], ["O", 0.6916, 0.9862, 0.6577], ["Zn", 0.5098, 0.978, 0.7324], ["O", 0.7976, 0.83, 0.6966], ["O", 0.5024, 0.0026, 0.5986], ["Y", 0.7988, 0.8943, 0.8902], ["Zn", 0.2345, 0.8686, 0.8371], ["O", 0.7089, 0.4964, 0.6535], ["O", 0.3284, 0.6655, 0.966], ["O", 0.7374, 0.9905, 0.8546], ["O", 0.3859, 0.9497, 0.7633], ["O", 0.1434, 0.4923, 0.691], ["Zn", 0.6535, 0.2951, 0.7647], ["Zn", 0.4315, 0.6488, 0.7458], ["Zn", 0.3359, 0.9911, 0.9404], ["Zn", 0.8452, 0.5072, 0.6213], ["Zn", 0.1345, 0.062, 0.8926], ["O", 0.9873, 0.8754, 0.9104], ["O", 0.992, 0.1495, 0.8119], ["O", 0.431, 0.322, 0.8586], ["Zn", 0.0136, 0.5113, 0.851], ["Zn", 0.9421, 0.16, 0.8495], ["O", 0.5785, 0.6676, 0.6533], ["O", 0.507, 0.5049, 0.9682], ["O", 0.1969, 0.0588, 0.7397], ["O", 0.3397, 0.6471, 0.7804], ["O", 0.4652, 0.2612, 0.757], ["O", 0.151, 0.5337, 0.8244], ["Zn", 0.7362, 0.6342, 0.7852], ["O", 0.8454, 0.7887, 0.8131], ["O", 0.2698, 0.8057, 0.9148], ["Zn", 0.5977, 0.0812, 0.6742], ["O", 0.3226, 0.4605, 0.7276], ["Zn", 0.032, 0.9956, 0.8209], ["O", 0.7398, 0.6615, 0.8766], ["Y", 0.9308, 0.0264, 0.6679], ["O", 0.3369, 0.1753, 0.5979], ["O", 0.6383, 0.9486, 0.801], ["O", 0.3529, 0.18, 0.9652], ["Zn", 0.3005, 0.0629, 0.7731], ["O", 0.462, 0.3425, 0.6994], ["Zn", 0.3357, 0.5161, 0.6147], ["O", 0.1686, 0.3384, 0.5965], ["Zn", 0.7266, 0.8127, 0.7338], ["O", 0.0102, 0.0195, 0.8613], ["O", 0.229, 0.0182, 0.8137], ["Zn", 0.4743, 0.2539, 0.8925], ["Zn", 0.0812, 0.7652, 0.8976], ["O", 0.9516, 0.5711, 0.913], ["Zn", 0.3231, 0.8301, 0.6174], ["O", 0.0035, 0.1845, 0.7073], ["O", 0.1669, 0.8351, 0.5971], ["O", 0.6496, 0.8262, 0.9645], ["Zn", 0.1322, 0.3809, 0.8935], ["O", 0.793, 0.0714, 0.9156], ["Zn", 0.5414, 0.3648, 0.9472], ["Zn", 0.0356, 0.0705, 0.7352], ["Zn", 0.1693, 0.6698, 0.9451], ["Zn", 0.8762, 0.697, 0.8452], ["O", 0.0135, 0.354, 0.7604], ["O", 0.5128, 0.5219, 0.5983], ["Zn", 0.9486, 0.3648, 0.671], ["O", 0.5042, 0.1709, 0.6525], ["O", 0.8365, 0.6692, 0.5977], ["Zn", 0.7074, 0.7294, 0.6203], ["Zn", 0.8508, 0.4995, 0.9467], ["O", 0.9607, 0.3224, 0.8719], ["Zn", 0.5845, 0.013, 0.8378], ["Zn", 0.9815, 0.8414, 0.9485], ["Zn", 0.6967, 0.3637, 0.823], ["O", 0.4642, 0.4231, 0.917], ["O", 0.6697, 0.8477, 0.5966], ["Y", 0.8399, 0.1223, 0.7805], ["O", 0.6998, 0.1582, 0.7487], ["Zn", 0.1283, 0.4344, 0.7288], ["Zn", 0.0177, 0.8475, 0.616], ["Zn", 0.6931, 0.8336, 0.8251], ["Zn", 0.1919, 0.1892, 0.6228], ["Zn", 0.7707, 0.6796, 0.6716], ["Zn", 0.7907, 0.2288, 0.8975], ["Zn", 0.6814, 0.0083, 0.6181], ["O", 0.3924, 0.842, 0.8484], ["O", 0.1641, 0.8419, 0.9652], ["O", 0.9854, 0.5292, 0.6492], ["O", 0.5643, 0.7641, 0.9008], ["Zn", 0.3782, 0.1547, 0.7207], ["O", 0.6775, 0.348, 0.5977], ["Zn", 0.5272, 0.4647, 0.6404], ["O", 0.4424, 0.0393, 0.701], ["O", 0.7626, 0.2716, 0.69], ["Zn", 0.354, 0.6553, 0.8255], ["O", 0.4974, 0.0022, 0.9643], ["Y", 0.2456, 0.3349, 0.6848], ["O", 0.5582, 0.1668, 0.8244], ["Zn", 0.619, 0.3352, 0.68], ["Zn", 0.1627, 0.6519, 0.6675], ["O", 0.6835, 0.3467, 0.9664], ["O", 0.7438, 0.4591, 0.7882], ["O", 0.8322, 0.1691, 0.5974], ["Zn", 0.3866, 0.1791, 0.8328], ["O", 0.0159, 0.513, 0.9666], ["O", 0.0146, 0.2471, 0.6501], ["O", 0.5226, 0.6535, 0.8345], ["O", 0.9909, 0.4878, 0.5962], ["Zn", 0.3831, 0.7671, 0.8873], ["O", 0.2888, 0.8397, 0.6552], ["Zn", 0.998, 0.3342, 0.6166], ["Zn", 0.1353, 0.4857, 0.7871], ["O", 0.0712, 0.738, 0.8576], ["Zn", 0.4876, 0.4322, 0.7382], ["O", 0.9994, 0.0111, 0.9663], ["O", 0.1107, 0.2152, 0.9127], ["O", 0.8338, 0.1707, 0.9671], ["O", 0.1732, 0.3301, 0.965], ["O", 0.3109, 0.1027, 0.911], ["O", 0.6208, 0.6289, 0.7539], ["Zn", 0.5919, 0.8005, 0.6813], ["Y", 0.4682, 0.631, 0.9377], ["Y", 0.4985, 0.5452, 0.8732], ["Zn", 0.6682, 0.0078, 0.9476], ["Zn", 0.51, 0.1889, 0.6144], ["O", 0.3253, 0.3862, 0.6429], ["O", 0.0247, 0.02, 0.5983], ["O", 0.3337, 0.6746, 0.5975], ["O", 0.8912, 0.8319, 0.6442], ["O", 0.8395, 0.6642, 0.9661], ["O", 0.3059, 0.5528, 0.8942], ["Zn", 0.9829, 0.1678, 0.9449], ["O", 0.8237, 0.4888, 0.8491], ["O", 0.8601, 0.9779, 0.7544], ["Zn", 0.7839, 0.5082, 0.889], ["Zn", 0.4535, 0.8554, 0.7846], ["Zn", 0.3076, 0.0247, 0.6677], ["O", 0.5412, 0.8165, 0.7201], ["O", 0.1744, 0.1024, 0.6637], ["O", 0.6695, 0.3087, 0.9021]]}, "structure_after_r2scan": {"lattice_angstrom": [[9.228, 5.328, 0.0], [-9.228, 5.328, 0.0], [0.0, 0.0, 48.642]], "sites_fractional": [["Si", 0.9987, 0.499, 0.5627], ["Si", 0.1652, 0.8331, 0.5632], ["Si", 0.0021, 0.0034, 0.5644], ["Si", 0.1644, 0.3334, 0.5626], ["Si", 0.3325, 0.6665, 0.5634], ["Si", 0.3321, 0.168, 0.5639], ["Si", 0.5026, 0.5013, 0.5641], ["Si", 0.6676, 0.8353, 0.563], ["Si", 0.4988, 0.9984, 0.5635], ["Si", 0.6675, 0.3344, 0.5638], ["Si", 0.8322, 0.6641, 0.5631], ["Si", 0.8324, 0.1671, 0.564], ["C", 0.1668, 0.6673, 0.5505], ["C", 0.3332, 0.0006, 0.551], ["C", 0.1669, 0.1679, 0.5505], ["C", 0.3342, 0.5004, 0.551], ["C", 0.4994, 0.8332, 0.5506], ["C", 0.5002, 0.334, 0.5511], ["C", 0.6671, 0.6676, 0.5507], ["C", 0.8347, 0.0017, 0.5509], ["C", 0.6651, 0.1659, 0.5511], ["C", 0.8323, 0.4995, 0.55], ["C", 0.9988, 0.8339, 0.551], ["C", 0.9984, 0.3323, 0.5501], ["Si", 0.1668, 0.6668, 0.5117], ["Si", 0.3335, 0.0002, 0.5119], ["Si", 0.1666, 0.1667, 0.5117], ["Si", 0.3336, 0.5001, 0.5119], ["Si", 0.4997, 0.8334, 0.5117], ["Si", 0.5, 0.3335, 0.512], ["Si", 0.6667, 0.6667, 0.5118], ["Si", 0.834, 0.0005, 0.5119], ["Si", 0.6663, 0.1664, 0.512], ["Si", 0.8328, 0.4997, 0.5116], ["Si", 0.9996, 0.8335, 0.5119], ["Si", 0.9993, 0.3326, 0.5116], ["C", 0.1667, 0.5, 0.4988], ["C", 0.3333, 0.8333, 0.4988], ["C", 0.1667, 1.0, 0.4988], ["C", 0.3333, 0.3333, 0.4988], ["C", 0.5, 0.6667, 0.4988], ["C", 0.5, 0.1667, 0.4988], ["C", 0.6667, 0.5, 0.4988], ["C", 0.8333, 0.8333, 0.4988], ["C", 0.6667, 1.0, 0.4988], ["C", 0.8333, 0.3333, 0.4988], ["C", 0.0, 0.6667, 0.4988], ["C", 0.0, 0.1667, 0.4988], ["Si", 0.1667, 0.5, 0.4599], ["Si", 0.3333, 0.8333, 0.4599], ["Si", 0.1667, 1.0, 0.4599], ["Si", 0.3333, 0.3333, 0.4599], ["Si", 0.5, 0.6667, 0.4599], ["Si", 0.5, 0.1667, 0.4599], ["Si", 0.6667, 0.5, 0.4599], ["Si", 0.8333, 0.8333, 0.4599], ["Si", 0.6667, 1.0, 0.4599], ["Si", 0.8333, 0.3333, 0.4599], ["Si", 0.0, 0.6667, 0.4599], ["Si", 0.0, 0.1667, 0.4599], ["C", 0.1667, 0.6667, 0.4469], ["C", 0.3333, 0.0, 0.4469], ["C", 0.1667, 0.1667, 0.4469], ["C", 0.3333, 0.5, 0.4469], ["C", 0.5, 0.8333, 0.4469], ["C", 0.5, 0.3333, 0.4469], ["C", 0.6667, 0.6667, 0.4469], ["C", 0.8333, 0.0, 0.4469], ["C", 0.6667, 0.1667, 0.4469], ["C", 0.8333, 0.5, 0.4469], ["C", 0.0, 0.8333, 0.4469], ["C", 0.0, 0.3333, 0.4469], ["Si", 0.1667, 0.6667, 0.4081], ["Si", 0.3333, 0.0, 0.4081], ["Si", 0.1667, 0.1667, 0.4081], ["Si", 0.3333, 0.5, 0.4081], ["Si", 0.5, 0.8333, 0.4081], ["Si", 0.5, 0.3333, 0.4081], ["Si", 0.6667, 0.6667, 0.4081], ["Si", 0.8333, 0.0, 0.4081], ["Si", 0.6667, 0.1667, 0.4081], ["Si", 0.8333, 0.5, 0.4081], ["Si", 0.0, 0.8333, 0.4081], ["Si", 0.0, 0.3333, 0.4081], ["C", 1.0, 0.5, 0.3953], ["C", 0.1667, 0.8333, 0.3953], ["C", 0.0, 0.0, 0.3953], ["C", 0.1667, 0.3333, 0.3953], ["C", 0.3333, 0.6667, 0.3953], ["C", 0.3333, 0.1667, 0.3953], ["C", 0.5, 0.5, 0.3953], ["C", 0.6667, 0.8333, 0.3953], ["C", 0.5, 1.0, 0.3953], ["C", 0.6667, 0.3333, 0.3953], ["C", 0.8333, 0.6667, 0.3953], ["C", 0.8333, 0.1667, 0.3953], ["Si", 1.0, 0.5, 0.3563], ["Si", 0.1667, 0.8333, 0.3563], ["Si", 0.0, 0.0, 0.3563], ["Si", 0.1667, 0.3333, 0.3563], ["Si", 0.3333, 0.6667, 0.3563], ["Si", 0.3333, 0.1667, 0.3563], ["Si", 0.5, 0.5, 0.3563], ["Si", 0.6667, 0.8333, 0.3563], ["Si", 0.5, 1.0, 0.3563], ["Si", 0.6667, 0.3333, 0.3563], ["Si", 0.8333, 0.6667, 0.3563], ["Si", 0.8333, 0.1667, 0.3563], ["C", 0.1667, 0.6667, 0.3434], ["C", 0.3333, 0.0, 0.3434], ["C", 0.1667, 0.1667, 0.3434], ["C", 0.3333, 0.5, 0.3434], ["C", 0.5, 0.8333, 0.3434], ["C", 0.5, 0.3333, 0.3434], ["C", 0.6667, 0.6667, 0.3434], ["C", 0.8333, 0.0, 0.3434], ["C", 0.6667, 0.1667, 0.3434], ["C", 0.8333, 0.5, 0.3434], ["C", 0.0, 0.8333, 0.3434], ["C", 0.0, 0.3333, 0.3434], ["H", 0.1667, 0.6667, 0.3214], ["H", 0.3333, 0.0, 0.3214], ["H", 0.1667, 0.1667, 0.3214], ["H", 0.3333, 0.5, 0.3214], ["H", 0.5, 0.8333, 0.3214], ["H", 0.5, 0.3333, 0.3214], ["H", 0.6667, 0.6667, 0.3214], ["H", 0.8333, 0.0, 0.3214], ["H", 0.6667, 0.1667, 0.3214], ["H", 0.8333, 0.5, 0.3214], ["H", 0.0, 0.8333, 0.3214], ["H", 0.0, 0.3333, 0.3214], ["Si", 0.0024, 0.4997, 0.0002], ["Si", 0.1643, 0.8335, 0.0001], ["Si", 0.9996, 0.0017, 1.0], ["Si", 0.1682, 0.3321, 0.9987], ["Si", 0.3326, 0.6655, 0.0003], ["Si", 0.3347, 0.1678, 0.9997], ["Si", 0.502, 0.4978, 0.0018], ["Si", 0.6644, 0.8304, 0.9992], ["Si", 0.4964, 0.9982, 0.999], ["Si", 0.6682, 0.3328, 0.0003], ["Si", 0.8321, 0.6636, 0.0], ["Si", 0.832, 0.1664, 0.0002], ["C", 0.1673, 0.6679, 0.0128], ["C", 0.332, 0.9995, 0.0122], ["C", 0.1678, 0.1667, 0.0126], ["C", 0.3334, 0.499, 0.0127], ["C", 0.4994, 0.8333, 0.0124], ["C", 0.501, 0.3311, 0.0135], ["C", 0.6677, 0.667, 0.013], ["C", 0.8313, 0.9985, 0.0125], ["C", 0.6643, 0.1643, 0.0124], ["C", 0.8346, 0.4987, 0.013], ["C", 0.9984, 0.8332, 0.0125], ["C", 0.0012, 0.3324, 0.0124], ["Si", 0.1668, 0.667, 0.0517], ["Si", 0.3332, 0.9999, 0.0515], ["Si", 0.167, 0.1668, 0.0515], ["Si", 0.3328, 0.4995, 0.0516], ["Si", 0.5, 0.8335, 0.0514], ["Si", 0.5, 0.3325, 0.052], ["Si", 0.6672, 0.6673, 0.0518], ["Si", 0.8326, 0.9993, 0.0515], ["Si", 0.6659, 0.1659, 0.0515], ["Si", 0.8335, 0.4996, 0.0518], ["Si", 0.9996, 0.8333, 0.0516], ["Si", 0.0004, 0.333, 0.0514], ["C", 0.1667, 0.5, 0.0646], ["C", 0.3333, 0.8333, 0.0646], ["C", 0.1667, 1.0, 0.0646], ["C", 0.3333, 0.3333, 0.0646], ["C", 0.5, 0.6667, 0.0646], ["C", 0.5, 0.1667, 0.0646], ["C", 0.6667, 0.5, 0.0646], ["C", 0.8333, 0.8333, 0.0646], ["C", 0.6667, 1.0, 0.0646], ["C", 0.8333, 0.3333, 0.0646], ["C", 0.0, 0.6667, 0.0646], ["C", 0.0, 0.1667, 0.0646], ["Si", 0.1667, 0.5, 0.1035], ["Si", 0.3333, 0.8333, 0.1035], ["Si", 0.1667, 1.0, 0.1035], ["Si", 0.3333, 0.3333, 0.1035], ["Si", 0.5, 0.6667, 0.1035], ["Si", 0.5, 0.1667, 0.1035], ["Si", 0.6667, 0.5, 0.1035], ["Si", 0.8333, 0.8333, 0.1035], ["Si", 0.6667, 1.0, 0.1035], ["Si", 0.8333, 0.3333, 0.1035], ["Si", 0.0, 0.6667, 0.1035], ["Si", 0.0, 0.1667, 0.1035], ["C", 0.1667, 0.6667, 0.1165], ["C", 0.3333, 0.0, 0.1165], ["C", 0.1667, 0.1667, 0.1165], ["C", 0.3333, 0.5, 0.1165], ["C", 0.5, 0.8333, 0.1165], ["C", 0.5, 0.3333, 0.1165], ["C", 0.6667, 0.6667, 0.1165], ["C", 0.8333, 0.0, 0.1165], ["C", 0.6667, 0.1667, 0.1165], ["C", 0.8333, 0.5, 0.1165], ["C", 0.0, 0.8333, 0.1165], ["C", 0.0, 0.3333, 0.1165], ["Si", 0.1667, 0.6667, 0.1553], ["Si", 0.3333, 0.0, 0.1553], ["Si", 0.1667, 0.1667, 0.1553], ["Si", 0.3333, 0.5, 0.1553], ["Si", 0.5, 0.8333, 0.1553], ["Si", 0.5, 0.3333, 0.1553], ["Si", 0.6667, 0.6667, 0.1553], ["Si", 0.8333, 0.0, 0.1553], ["Si", 0.6667, 0.1667, 0.1553], ["Si", 0.8333, 0.5, 0.1553], ["Si", 0.0, 0.8333, 0.1553], ["Si", 0.0, 0.3333, 0.1553], ["C", 1.0, 0.5, 0.1681], ["C", 0.1667, 0.8333, 0.1681], ["C", 0.0, 0.0, 0.1681], ["C", 0.1667, 0.3333, 0.1681], ["C", 0.3333, 0.6667, 0.1681], ["C", 0.3333, 0.1667, 0.1681], ["C", 0.5, 0.5, 0.1681], ["C", 0.6667, 0.8333, 0.1681], ["C", 0.5, 1.0, 0.1681], ["C", 0.6667, 0.3333, 0.1681], ["C", 0.8333, 0.6667, 0.1681], ["C", 0.8333, 0.1667, 0.1681], ["Si", 1.0, 0.5, 0.2071], ["Si", 0.1667, 0.8333, 0.2071], ["Si", 0.0, 0.0, 0.2071], ["Si", 0.1667, 0.3333, 0.2071], ["Si", 0.3333, 0.6667, 0.2071], ["Si", 0.3333, 0.1667, 0.2071], ["Si", 0.5, 0.5, 0.2071], ["Si", 0.6667, 0.8333, 0.2071], ["Si", 0.5, 1.0, 0.2071], ["Si", 0.6667, 0.3333, 0.2071], ["Si", 0.8333, 0.6667, 0.2071], ["Si", 0.8333, 0.1667, 0.2071], ["C", 0.1667, 0.6667, 0.22], ["C", 0.3333, 0.0, 0.22], ["C", 0.1667, 0.1667, 0.22], ["C", 0.3333, 0.5, 0.22], ["C", 0.5, 0.8333, 0.22], ["C", 0.5, 0.3333, 0.22], ["C", 0.6667, 0.6667, 0.22], ["C", 0.8333, 0.0, 0.22], ["C", 0.6667, 0.1667, 0.22], ["C", 0.8333, 0.5, 0.22], ["C", 0.0, 0.8333, 0.22], ["C", 0.0, 0.3333, 0.22], ["H", 0.1667, 0.6667, 0.242], ["H", 0.3333, 0.0, 0.242], ["H", 0.1667, 0.1667, 0.242], ["H", 0.3333, 0.5, 0.242], ["H", 0.5, 0.8333, 0.242], ["H", 0.5, 0.3333, 0.242], ["H", 0.6667, 0.6667, 0.242], ["H", 0.8333, 0.0, 0.242], ["H", 0.6667, 0.1667, 0.242], ["H", 0.8333, 0.5, 0.242], ["H", 0.0, 0.8333, 0.242], ["H", 0.0, 0.3333, 0.242], ["Zn", 0.2553, 0.2466, 0.9373], ["Zn", 0.8127, 0.1821, 0.7222], ["O", 0.6757, 0.9632, 0.6572], ["Zn", 0.4683, 0.9273, 0.7328], ["O", 0.7757, 0.7984, 0.6963], ["O", 0.4958, 0.9925, 0.5985], ["Y", 0.7578, 0.8544, 0.889], ["Zn", 0.1846, 0.8084, 0.8344], ["O", 0.6944, 0.468, 0.6536], ["O", 0.3286, 0.6609, 0.9662], ["O", 0.6922, 0.9349, 0.8524], ["O", 0.3512, 0.8976, 0.7647], ["O", 0.117, 0.4549, 0.6911], ["Zn", 0.6085, 0.2395, 0.7646], ["Zn", 0.3905, 0.6004, 0.7396], ["Zn", 0.3223, 0.9878, 0.9432], ["Zn", 0.8345, 0.4885, 0.6201], ["Zn", 0.0945, 0.0289, 0.8938], ["O", 0.9506, 0.8394, 0.9101], ["O", 0.9482, 0.101, 0.8112], ["O", 0.3823, 0.2695, 0.8584], ["Zn", 0.9676, 0.4691, 0.8492], ["Zn", 0.8922, 0.1119, 0.848], ["O", 0.5633, 0.6424, 0.6516], ["O", 0.5085, 0.4925, 0.9685], ["O", 0.1587, 0.0018, 0.7379], ["O", 0.2849, 0.5848, 0.7724], ["O", 0.4216, 0.2089, 0.7573], ["O", 0.1004, 0.5176, 0.8195], ["Zn", 0.697, 0.5845, 0.7841], ["O", 0.803, 0.7387, 0.8123], ["O", 0.2323, 0.7654, 0.9129], ["Zn", 0.574, 0.0475, 0.6748], ["O", 0.2888, 0.4046, 0.7255], ["Zn", 0.9898, 0.9494, 0.8211], ["O", 0.6987, 0.6219, 0.8761], ["Y", 0.9124, 0.9968, 0.6674], ["O", 0.3314, 0.1703, 0.5977], ["O", 0.5898, 0.8892, 0.799], ["O", 0.3465, 0.1727, 0.9655], ["Zn", 0.2576, 0.0057, 0.7718], ["O", 0.4381, 0.2994, 0.6995], ["Zn", 0.3327, 0.5063, 0.6148], ["O", 0.1609, 0.3352, 0.5966], ["Zn", 0.6923, 0.7648, 0.7326], ["O", 0.9719, 0.9851, 0.8618], ["O", 0.1826, 0.9656, 0.8129], ["Zn", 0.433, 0.2092, 0.8917], ["Zn", 0.0405, 0.7219, 0.8974], ["O", 0.9074, 0.5261, 0.9108], ["Zn", 0.3128, 0.8156, 0.6169], ["O", 0.9713, 0.1467, 0.7078], ["O", 0.1635, 0.833, 0.5971], ["O", 0.6486, 0.8204, 0.965], ["Zn", 0.0948, 0.3384, 0.8883], ["O", 0.7508, 0.0328, 0.9133], ["Zn", 0.529, 0.3451, 0.9458], ["Zn", 0.9997, 0.0199, 0.7333], ["Zn", 0.1675, 0.663, 0.9468], ["Zn", 0.8294, 0.6474, 0.8446], ["O", 0.9646, 0.3014, 0.7584], ["O", 0.5094, 0.5137, 0.5981], ["Zn", 0.924, 0.3177, 0.6723], ["O", 0.483, 0.1357, 0.6522], ["O", 0.8295, 0.6572, 0.5973], ["Zn", 0.6934, 0.7094, 0.6184], ["Zn", 0.8427, 0.4905, 0.9474], ["O", 0.9127, 0.2778, 0.8692], ["Zn", 0.5382, 0.9573, 0.8352], ["Zn", 0.9733, 0.8345, 0.9484], ["Zn", 0.6522, 0.3136, 0.8224], ["O", 0.4367, 0.4012, 0.917], ["O", 0.6683, 0.8418, 0.5966], ["Y", 0.7938, 0.0628, 0.7795], ["O", 0.6584, 0.1063, 0.7488], ["Zn", 0.0954, 0.3756, 0.7281], ["Zn", 0.0065, 0.8346, 0.6151], ["Zn", 0.6427, 0.7746, 0.8233], ["Zn", 0.1749, 0.1788, 0.6202], ["Zn", 0.7531, 0.6532, 0.6702], ["Zn", 0.7512, 0.1938, 0.8962], ["Zn", 0.6769, 0.0014, 0.6175], ["O", 0.3477, 0.7962, 0.8472], ["O", 0.1582, 0.8345, 0.9656], ["O", 0.964, 0.4717, 0.647], ["O", 0.5131, 0.7104, 0.8994], ["Zn", 0.3428, 0.1102, 0.7196], ["O", 0.6673, 0.336, 0.5977], ["Zn", 0.5172, 0.441, 0.6385], ["O", 0.4141, 0.9968, 0.7008], ["O", 0.739, 0.238, 0.691], ["Zn", 0.2909, 0.5867, 0.8328], ["O", 0.4876, 0.9943, 0.9646], ["Y", 0.2228, 0.2977, 0.6823], ["O", 0.5143, 0.1175, 0.8251], ["Zn", 0.5968, 0.303, 0.6793], ["Zn", 0.1367, 0.6093, 0.6663], ["O", 0.6751, 0.3382, 0.9664], ["O", 0.702, 0.4076, 0.7876], ["O", 0.8294, 0.1671, 0.5979], ["Zn", 0.3402, 0.1263, 0.8322], ["O", 0.0108, 0.5074, 0.9665], ["O", 0.0091, 0.2189, 0.65], ["O", 0.4724, 0.5957, 0.832], ["O", 0.9907, 0.4905, 0.5957], ["Zn", 0.34, 0.7229, 0.8862], ["O", 0.256, 0.8, 0.6544], ["Zn", 0.9932, 0.3346, 0.6179], ["Zn", 0.089, 0.4475, 0.7836], ["O", 0.0241, 0.6915, 0.8571], ["Zn", 0.4538, 0.3832, 0.7381], ["O", 0.9995, 0.0069, 0.9661], ["O", 0.0869, 0.1978, 0.9126], ["O", 0.8254, 0.1628, 0.9665], ["O", 0.1679, 0.3246, 0.9649], ["O", 0.2721, 0.0736, 0.9129], ["O", 0.5872, 0.5806, 0.7524], ["Zn", 0.5753, 0.7736, 0.6796], ["Y", 0.4772, 0.629, 0.9412], ["Y", 0.4566, 0.4988, 0.8722], ["Zn", 0.6566, 0.0003, 0.9479], ["Zn", 0.4995, 0.173, 0.6143], ["O", 0.3155, 0.3638, 0.6419], ["O", 0.0167, 0.0104, 0.5982], ["O", 0.3319, 0.6661, 0.5976], ["O", 0.8774, 0.807, 0.6438], ["O", 0.835, 0.6578, 0.9662], ["O", 0.2469, 0.5092, 0.8742], ["Zn", 0.9779, 0.1637, 0.9464], ["O", 0.7728, 0.4395, 0.8491], ["O", 0.8274, 0.926, 0.7542], ["Zn", 0.7372, 0.4649, 0.8889], ["Zn", 0.3992, 0.7774, 0.7843], ["Zn", 0.2826, 0.9879, 0.6671], ["O", 0.5113, 0.775, 0.7181], ["O", 0.1547, 0.0695, 0.6661], ["O", 0.6237, 0.2659, 0.9034]]}, "definitions": "The barrier for holes is the channel's valence edge less the insulator's, and that for electrons is the insulator's conduction edge less the channel's. By our own rule, the glass's valence edge passes over one filled level for every 20 anions, which in oxides usually puts it 0.2 to 0.7 eV under the highest, and with nitrogen can put it further. Its conduction edge passes over up to as many empty levels that are spread over fewer than ten atoms.", "run_times": ["r²SCAN and HSE06 on the channel's crystal (8 atoms): 8 s on 16 vCPUs (Intel Xeon).", "melt, quench and vibrations of the glass with PET-MAD, 6 runs (131 atoms): 2,338 to 2,551 s each on 4 vCPUs (AMD EPYC).", "r²SCAN relaxation of the glass in the DFT code, 6 runs (131 atoms): 335 to 768 s each on 16 vCPUs (Intel Xeon).", "levels of the glass in the DFT code, once with HSE06 and twice with dielectric-dependent PBE0, 6 runs (131 atoms): 613 to 1,417 s each on 16 vCPUs (AMD EPYC, Intel Xeon).", "melt and quench of the insulator on the channel with PET-MAD, 10 runs (305 atoms): 718 to 2,008 s each on 16 vCPUs (AMD EPYC, Intel Xeon).", "r²SCAN relaxation of the stack in the DFT code, 10 runs (401 atoms): 384 to 842 s each on 16 vCPUs (Intel Xeon)."]}